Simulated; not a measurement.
{"subject": "A step of wet etching: the Si–N bond of Si(NH₂)F₂–NHSiH₃, attacked in water by HF₂⁻ with NH₄⁺, with 3 further water molecules", "context": "The cluster is a free molecule that stands for one site of silicon nitride, with no lattice to hold it. The etchant is met in buffered HF. Clusters and etchants are crossed systematically, so this needn't be a workable etch, and one step's rate isn't a film's etch rate.", "cluster_smiles": "N[Si:1](F)(F)[NH:2][SiH3]", "etchant_smiles": "[F-:3].F.[NH4+]", "numbered_atoms": "1 is the centre, 2 leaves it, and 3 or an atom like it attacks. Protons on N, O, S and halogens are free to move, so the names are of the starting forms.", "total_charge": 0, "method": {"search": "A learned potential (OrbMol-v2), with a correction for the solvent that we fitted to DFT, searched at random for the complexes, intermediates and saddles, with protons passing directly or by way of the other molecules. It kept only paths on which the named etchant breaks the named bond, though a water may bind the centre too, and which leave the cluster's other bonds whole. So an attack by another of the molecules, on another bond or on a capping group may be faster. Most of that search ran on a quicker network that we taught to copy the potential, which then refined the lowest. All structures are closed shells, so no path by way of radicals, or of the solid's own electrons and holes, was searched.", "structures_and_vibrations": "B3LYP-D4 in PySCF, in a C-PCM continuum of water with SMD's radii (but at least 2 Å for metals), then converged the lowest candidates, followed each saddle downhill to both its ends by relaxations in short steps, and gave the vibrations, by differences of its forces. Its basis is def2-SVP on H to F, and def2-TZVP on heavier atoms without the main groups' f functions, with diffuse functions on N, chalcogens and halogens. Every structure, vibration and energy here is from DFT or beyond. ", "energies": "Final energies are single points by PySCF, in the def2-TZVPD basis with density fitting, in SMD's continuum of water at 25 °C, with SMD18's radii for Br and I and at least 2 Å for each metal. Elements past Kr have def2's scalar-relativistic core potentials, and there is no other relativity, no spin–orbit coupling and no counterpoise correction. The second continuum is C-PCM, with 1.2 times the van der Waals radii (1.32 Å for H, and at least 2.4 Å for metals) and no surface tensions. The values in a vacuum are on the same structures. There most ions with two or more negative charges don't bind their last electrons, which only the basis holds in. CCSD(T) is a composite estimate of its basis limit in a vacuum, with ωB97M-V's solvation energy added: Hartree–Fock in quadruple zeta, MP2's correlation extrapolated from triple and quadruple zeta (both by PySCF), and Psi4's DLPNO-CCSD(T) less its local MP2 in triple zeta, with its normal cut-offs, but for a tight one on pairs and looser ones on triples. The bases are jun-cc-pV(n+d)Z for H, B to F and Al to Cl, cc-pwCVnZ for the d block, and aug-cc-pwCVnZ less its highest diffuse shell for the heavier p block, with core potentials from Cu on. The d block's outer cores and the heavier p block's d shells are correlated, and other cores are frozen. On 14 small reactions of ours, the local approximation was 0.014 eV (0.6% of their mean size) from canonical CCSD(T) on average, and at most 0.04 eV (3%), and bound every complex a little too weakly.", "charges_and_bond_orders": "Charges, Wiberg's bond orders (both in intrinsic atomic orbitals) and frontier levels are ωB97M-V's in SMD. Atoms are numbered by their lines in that point's own structure, and angles are in degrees.", "free_energies": "A free energy adds to each method's energy the zero-point and thermal terms of a rigid rotor and harmonic oscillator, with Grimme's free-rotor entropy for soft modes, at 1 mol/L. Each state is the lowest arrangement that was found for it, with no symmetry number or entropy of conformers, so values are for one bond. Changes of conformer and of hydrogen bonds, the moves of protons away from an intermediate's centre or within the reactants' and products' complexes, and a metal's uptake of water are all taken to be fast.", "barriers_and_rates": "The barrier is the largest rise in free energy along the path, from the separate reactants, their complex, or any intermediate that is reached before that rise's top. B3LYP-D4, with estimated thermal terms, judges which minima off the path are so reached. But where such a minimum seemed deep enough to raise the barrier, and its way in lay within about 30 kJ/mol of that top, ωB97M-V at 25 °C settles it for all methods. Every method's barrier is along the path that is lowest by ωB97M-V, which needn't be its own lowest. Rates are Eyring's, with no tunnelling or recrossing. The continuum is that of pure water at 25 °C at every temperature, which is a rough stand-in for a hot or concentrated bath, and its own entropy is counted in the energy. Bringing molecules together costs a gas's entropy here, so a barrier from the separate reactants probably grows too fast with temperature, by roughly 15 kJ/mol in 100 K, and these rates give no reliable activation energy."}, "known_errors": "These calculations missed their check against measurements, in every method. On 31 measured rates of molecules in water, ωB97M-V's barriers are 13 kJ/mol (17%) off on average, which is over a hundredfold in rate. It orders 49 of 53 clearly different pairs of molecules' rates rightly, but its differences are about as far off as the measured ones are large. Against 19 etch rates of Si, Ge and their compounds, each taken as one site's barrier, it's 27 kJ/mol (30%) off, and orders only 16 of 21 clear pairs rightly, so it doesn't predict selectivities. Its 22 activation energies are 30 kJ/mol (51%) too low on average. No molecule tested an oxidation, fluoride's attack on Si, or any bond of Si or Ge but Si–O, and nothing tested HfO₂, ZrO₂, a low-k film or any III–V compound but AlN. For Si–N bonds, ωB97M-V's barriers are 38 kJ/mol (40%) too low on average against six etch rates of silicon nitride, and they wrongly make it faster than silica in dilute HF. In our own tests, three new searches in place of the one, with an earlier and less thorough way of following them up, moved 102 barriers by 4 kJ/mol (6%) on average, 13 of them by over 10, and by at most 26. Converging and vibrating the structures again in a triple-zeta basis on every atom moved 21 smaller cases' barriers by 1.2 kJ/mol (1.4%) on average, and by at most 4. The forces leave out the grid's response. Adding it, on a finer grid, moved 34 structures' free energies by 0.3 kJ/mol on average (0.4% of a typical barrier), and by at most 3.", "separate_reactants": {"about": "The zero of every level is the cluster alone at 1 mol/L, and the etchant together with its waters at 1 mol/L, each in the continuum. That leaves out the coming together of HF₂⁻ and NH₄⁺ from a dilute bath, whose free energy is +11 kJ/mol by ωB97M-V at 1 mol/L, from three waters round each.", "cluster": {"centre": "Si2", "centre's_charge": 1.97, "centre's_neighbours": [{"atoms": "Si2–N5", "group": "NH(Si), which leaves", "length_ang": 1.686, "bond_order": 0.83, "charge": -1.21, "hydrogen_bonds_accepted": 0}, {"atoms": "Si2–N1", "group": "NH₂", "length_ang": 1.676, "bond_order": 0.87, "charge": -1.06, "hydrogen_bonds_accepted": 0, "angle_from_the_leaving_atom": 112}, {"atoms": "Si2–F3", "group": "F", "length_ang": 1.616, "bond_order": 0.62, "charge": -0.59, "hydrogen_bonds_accepted": 0, "angle_from_the_leaving_atom": 107}, {"atoms": "Si2–F4", "group": "F", "length_ang": 1.615, "bond_order": 0.62, "charge": -0.59, "hydrogen_bonds_accepted": 0, "angle_from_the_leaving_atom": 114}], "highest_filled_eV": -10.246, "lowest_empty_eV": 0.798}, "etchant_with_its_waters": {"molecules": "HF₂⁻ + NH₄⁺ + 3 H₂O", "highest_filled_eV": -11.541}}, "mechanism": "associative: the centre takes a new group, and the bond breaks afterwards", "lowest_path_found": [{"point": "the reactants' complex", "molecules": "Si₂H₆N₂F₂ + HF₂⁻ + NH₄⁺ + 3 H₂O", "free_energy_at_25_C_kJ_per_mol": {"ωB97M-V": 26.6, "PBE0-D3(BJ)": 20.5, "r²SCAN-D4": 21.7, "LC-ωPBE-D3(BJ)": 26.7, "ωB97M-V in C-PCM": 30.8}, "energy_without_thermal_terms_by_ωB97M-V_kJ_per_mol": -30.2, "centre": "Si2", "centre's_charge": 1.96, "centre's_neighbours": [{"atoms": "Si2–N5", "group": "NH(Si), which leaves", "length_ang": 1.681, "bond_order": 0.84, "charge": -1.22, "hydrogen_bonds_accepted": 0}, {"atoms": "Si2–N1", "group": "NH₂", "length_ang": 1.694, "bond_order": 0.83, "charge": -1.04, "hydrogen_bonds_accepted": 1, "angle_from_the_leaving_atom": 114}, {"atoms": "Si2–F3", "group": "F", "length_ang": 1.617, "bond_order": 0.62, "charge": -0.58, "hydrogen_bonds_accepted": 0, "angle_from_the_leaving_atom": 114}, {"atoms": "Si2–F4", "group": "F", "length_ang": 1.615, "bond_order": 0.62, "charge": -0.58, "hydrogen_bonds_accepted": 0, "angle_from_the_leaving_atom": 108}], "imaginary_modes_counted_as_real_per_cm": ["11i"]}, {"point": "saddle 1", "what": "Between the two ends of its descents, Si2–F7 forms.", "unstable_mode_per_cm": "78i", "that_mode_mostly_changes": ["Si2–F7"], "free_energy_at_25_C_kJ_per_mol": {"ωB97M-V": 33.4, "PBE0-D3(BJ)": 36.3, "r²SCAN-D4": 31.3, "LC-ωPBE-D3(BJ)": 37.3, "ωB97M-V in C-PCM": 37.8}, "energy_without_thermal_terms_by_ωB97M-V_kJ_per_mol": -27.8, "centre": "Si2", "centre's_charge": 1.94, "centre's_neighbours": [{"atoms": "Si2–N5", "group": "NH(Si), which leaves", "length_ang": 1.696, "bond_order": 0.81, "charge": -1.2, "hydrogen_bonds_accepted": 0}, {"atoms": "Si2–N1", "group": "NH₂", "length_ang": 1.709, "bond_order": 0.8, "charge": -1.03, "hydrogen_bonds_accepted": 1, "angle_from_the_leaving_atom": 122}, {"atoms": "Si2–F3", "group": "F", "length_ang": 1.616, "bond_order": 0.62, "charge": -0.58, "hydrogen_bonds_accepted": 0, "angle_from_the_leaving_atom": 114}, {"atoms": "Si2–F4", "group": "F", "length_ang": 1.636, "bond_order": 0.58, "charge": -0.6, "hydrogen_bonds_accepted": 0, "angle_from_the_leaving_atom": 101}, {"atoms": "Si2–F7", "group": "F", "length_ang": 2.435, "bond_order": 0.13, "charge": -0.62, "hydrogen_bonds_accepted": 2, "angle_from_the_leaving_atom": 81}]}, {"point": "intermediate 1", "what": "an adduct", "molecules": "Si₂H₆N₂F₃⁻ + F⁻ + NH₄⁺ + H₃O⁺ + 2 H₂O", "free_energy_at_25_C_kJ_per_mol": {"ωB97M-V": 1.3, "PBE0-D3(BJ)": -1.0, "r²SCAN-D4": -10.8, "LC-ωPBE-D3(BJ)": 1.5, "ωB97M-V in C-PCM": 4.6}, "energy_without_thermal_terms_by_ωB97M-V_kJ_per_mol": -65.6, "centre": "Si2", "centre's_charge": 1.91, "centre's_neighbours": [{"atoms": "Si2–N5", "group": "NH(Si), which leaves", "length_ang": 1.721, "bond_order": 0.78, "charge": -1.19, "hydrogen_bonds_accepted": 0}, {"atoms": "Si2–N1", "group": "NH₂", "length_ang": 1.752, "bond_order": 0.71, "charge": -0.99, "hydrogen_bonds_accepted": 1, "angle_from_the_leaving_atom": 128}, {"atoms": "Si2–F3", "group": "F", "length_ang": 1.746, "bond_order": 0.44, "charge": -0.61, "hydrogen_bonds_accepted": 1, "angle_from_the_leaving_atom": 90}, {"atoms": "Si2–F4", "group": "F", "length_ang": 1.651, "bond_order": 0.58, "charge": -0.61, "hydrogen_bonds_accepted": 0, "angle_from_the_leaving_atom": 119}, {"atoms": "Si2–F7", "group": "F", "length_ang": 1.735, "bond_order": 0.47, "charge": -0.63, "hydrogen_bonds_accepted": 1, "angle_from_the_leaving_atom": 92}]}, {"point": "saddle 2", "what": "Between the two ends of its descents, H27 moves from O11 to N1.", "unstable_mode_per_cm": "797i", "that_mode_mostly_changes": ["N1–H27", "O11–H27"], "free_energy_at_25_C_kJ_per_mol": {"ωB97M-V": -0.9, "PBE0-D3(BJ)": -6.5, "r²SCAN-D4": -16.8, "LC-ωPBE-D3(BJ)": -3.5, "ωB97M-V in C-PCM": 2.3}, "energy_without_thermal_terms_by_ωB97M-V_kJ_per_mol": -60.5, "note": "By ωB97M-V, with the thermal terms, it lies under a neighbouring minimum, and so is no barrier from that side.", "centre": "Si2", "centre's_charge": 1.93, "centre's_neighbours": [{"atoms": "Si2–N5", "group": "NH(Si), which leaves", "length_ang": 1.715, "bond_order": 0.8, "charge": -1.19, "hydrogen_bonds_accepted": 0}, {"atoms": "Si2–N1", "group": "NH₂", "length_ang": 1.782, "bond_order": 0.65, "charge": -0.93, "hydrogen_bonds_accepted": 1, "angle_from_the_leaving_atom": 127}, {"atoms": "Si2–F3", "group": "F", "length_ang": 1.725, "bond_order": 0.48, "charge": -0.62, "hydrogen_bonds_accepted": 1, "angle_from_the_leaving_atom": 92}, {"atoms": "Si2–F4", "group": "F", "length_ang": 1.738, "bond_order": 0.45, "charge": -0.62, "hydrogen_bonds_accepted": 1, "angle_from_the_leaving_atom": 90}, {"atoms": "Si2–F7", "group": "F", "length_ang": 1.645, "bond_order": 0.59, "charge": -0.6, "hydrogen_bonds_accepted": 0, "angle_from_the_leaving_atom": 121}], "other_changing_bonds": [{"atoms": "N1–H27", "length_ang": 1.355, "bond_order": 0.38}, {"atoms": "O11–H27", "length_ang": 1.17, "bond_order": 0.47}]}, {"point": "intermediate 2", "what": "an adduct", "molecules": "Si₂H₇N₂F₃ + F⁻ + NH₄⁺ + 3 H₂O", "free_energy_at_25_C_kJ_per_mol": {"ωB97M-V": -32.6, "PBE0-D3(BJ)": -30.0, "r²SCAN-D4": -39.0, "LC-ωPBE-D3(BJ)": -31.5, "ωB97M-V in C-PCM": -22.9}, "energy_without_thermal_terms_by_ωB97M-V_kJ_per_mol": -110.8, "centre": "Si2", "centre's_charge": 1.95, "centre's_neighbours": [{"atoms": "Si2–N5", "group": "NH(Si), which leaves", "length_ang": 1.707, "bond_order": 0.81, "charge": -1.19, "hydrogen_bonds_accepted": 0}, {"atoms": "Si2–N1", "group": "NH₃", "length_ang": 1.92, "bond_order": 0.48, "charge": -0.79, "hydrogen_bonds_accepted": 0, "angle_from_the_leaving_atom": 92}, {"atoms": "Si2–F3", "group": "F", "length_ang": 1.711, "bond_order": 0.49, "charge": -0.6, "hydrogen_bonds_accepted": 1, "angle_from_the_leaving_atom": 91}, {"atoms": "Si2–F4", "group": "F", "length_ang": 1.635, "bond_order": 0.59, "charge": -0.6, "hydrogen_bonds_accepted": 0, "angle_from_the_leaving_atom": 123}, {"atoms": "Si2–F7", "group": "F", "length_ang": 1.642, "bond_order": 0.58, "charge": -0.59, "hydrogen_bonds_accepted": 0, "angle_from_the_leaving_atom": 125}]}, {"point": "saddle 3", "what": "Between the two ends of its descents, Si2–O11 forms.", "unstable_mode_per_cm": "81i", "that_mode_mostly_changes": ["Si2–O11"], "free_energy_at_25_C_kJ_per_mol": {"ωB97M-V": -3.4, "PBE0-D3(BJ)": 5.0, "r²SCAN-D4": -8.6, "LC-ωPBE-D3(BJ)": 1.5, "ωB97M-V in C-PCM": 4.2}, "energy_without_thermal_terms_by_ωB97M-V_kJ_per_mol": -81.6, "centre": "Si2", "centre's_charge": 1.95, "centre's_neighbours": [{"atoms": "Si2–N5", "group": "NH(Si), which leaves", "length_ang": 1.715, "bond_order": 0.75, "charge": -1.21, "hydrogen_bonds_accepted": 0}, {"atoms": "Si2–N1", "group": "NH₃", "length_ang": 1.903, "bond_order": 0.48, "charge": -0.77, "hydrogen_bonds_accepted": 0, "angle_from_the_leaving_atom": 105}, {"atoms": "Si2–F3", "group": "F", "length_ang": 1.67, "bond_order": 0.55, "charge": -0.63, "hydrogen_bonds_accepted": 0, "angle_from_the_leaving_atom": 101}, {"atoms": "Si2–F4", "group": "F", "length_ang": 1.677, "bond_order": 0.52, "charge": -0.62, "hydrogen_bonds_accepted": 0, "angle_from_the_leaving_atom": 98}, {"atoms": "Si2–F7", "group": "F", "length_ang": 1.67, "bond_order": 0.56, "charge": -0.58, "hydrogen_bonds_accepted": 1, "angle_from_the_leaving_atom": 109}, {"atoms": "Si2–O11", "group": "OH₂", "length_ang": 2.808, "bond_order": 0.09, "charge": -0.81, "hydrogen_bonds_accepted": 0, "angle_from_the_leaving_atom": 174}]}, {"point": "intermediate 3", "what": "an adduct", "molecules": "Si₂H₉N₂OF₃ + F⁻ + NH₄⁺ + 2 H₂O", "free_energy_at_25_C_kJ_per_mol": {"ωB97M-V": -32.7, "PBE0-D3(BJ)": -24.2, "r²SCAN-D4": -39.7, "LC-ωPBE-D3(BJ)": -30.6, "ωB97M-V in C-PCM": -28.1}, "energy_without_thermal_terms_by_ωB97M-V_kJ_per_mol": -116.0, "centre": "Si2", "centre's_charge": 1.9, "centre's_neighbours": [{"atoms": "Si2–N5", "group": "NH(Si), which leaves", "length_ang": 1.776, "bond_order": 0.66, "charge": -1.21, "hydrogen_bonds_accepted": 0}, {"atoms": "Si2–N1", "group": "NH₃", "length_ang": 1.955, "bond_order": 0.44, "charge": -0.76, "hydrogen_bonds_accepted": 0, "angle_from_the_leaving_atom": 94}, {"atoms": "Si2–F3", "group": "F", "length_ang": 1.706, "bond_order": 0.51, "charge": -0.65, "hydrogen_bonds_accepted": 0, "angle_from_the_leaving_atom": 177}, {"atoms": "Si2–F4", "group": "F", "length_ang": 1.694, "bond_order": 0.51, "charge": -0.65, "hydrogen_bonds_accepted": 0, "angle_from_the_leaving_atom": 93}, {"atoms": "Si2–F7", "group": "F", "length_ang": 1.737, "bond_order": 0.45, "charge": -0.62, "hydrogen_bonds_accepted": 1, "angle_from_the_leaving_atom": 90}, {"atoms": "Si2–O11", "group": "OH₂", "length_ang": 1.852, "bond_order": 0.45, "charge": -0.71, "hydrogen_bonds_accepted": 0, "angle_from_the_leaving_atom": 93}]}, {"point": "saddle 4", "what": "Between the two ends of its descents, H27 moves from N9 to N5 and H29 moves from O11 to F8.", "unstable_mode_per_cm": "1101i", "that_mode_mostly_changes": ["N5–H27", "N9–H27"], "free_energy_at_25_C_kJ_per_mol": {"ωB97M-V": -14.5, "PBE0-D3(BJ)": -12.6, "r²SCAN-D4": -29.6, "LC-ωPBE-D3(BJ)": -19.5, "ωB97M-V in C-PCM": 0.1}, "energy_without_thermal_terms_by_ωB97M-V_kJ_per_mol": -76.2, "centre": "Si2", "centre's_charge": 1.89, "centre's_neighbours": [{"atoms": "Si2–N5", "group": "NH(Si), which leaves", "length_ang": 1.866, "bond_order": 0.55, "charge": -1.07, "hydrogen_bonds_accepted": 1}, {"atoms": "Si2–N1", "group": "NH₃", "length_ang": 1.958, "bond_order": 0.45, "charge": -0.76, "hydrogen_bonds_accepted": 0, "angle_from_the_leaving_atom": 89}, {"atoms": "Si2–F3", "group": "F", "length_ang": 1.687, "bond_order": 0.52, "charge": -0.62, "hydrogen_bonds_accepted": 0, "angle_from_the_leaving_atom": 93}, {"atoms": "Si2–F4", "group": "F", "length_ang": 1.71, "bond_order": 0.49, "charge": -0.61, "hydrogen_bonds_accepted": 1, "angle_from_the_leaving_atom": 91}, {"atoms": "Si2–F7", "group": "F", "length_ang": 1.715, "bond_order": 0.5, "charge": -0.62, "hydrogen_bonds_accepted": 1, "angle_from_the_leaving_atom": 176}, {"atoms": "Si2–O11", "group": "OH", "length_ang": 1.796, "bond_order": 0.5, "charge": -0.8, "hydrogen_bonds_accepted": 1, "angle_from_the_leaving_atom": 89}], "other_changing_bonds": [{"atoms": "N5–H27", "length_ang": 1.335, "bond_order": 0.4}, {"atoms": "F8–H29", "length_ang": 1.088, "bond_order": 0.46}, {"atoms": "N9–H27", "length_ang": 1.28, "bond_order": 0.46}, {"atoms": "O11–H29", "length_ang": 1.266, "bond_order": 0.36}], "other_imaginary_modes_counted_as_real_per_cm": ["9i"]}, {"point": "intermediate 4", "what": "an adduct", "molecules": "Si₂H₉N₂OF₃ + F⁻ + NH₄⁺ + 2 H₂O", "free_energy_at_25_C_kJ_per_mol": {"ωB97M-V": -67.7, "PBE0-D3(BJ)": -57.7, "r²SCAN-D4": -74.0, "LC-ωPBE-D3(BJ)": -68.0, "ωB97M-V in C-PCM": -58.0}, "energy_without_thermal_terms_by_ωB97M-V_kJ_per_mol": -156.3, "centre": "Si2", "centre's_charge": 1.91, "centre's_neighbours": [{"atoms": "Si2–N5", "group": "NH₂(Si), which leaves", "length_ang": 1.93, "bond_order": 0.47, "charge": -0.94, "hydrogen_bonds_accepted": 0}, {"atoms": "Si2–N1", "group": "NH₃", "length_ang": 1.941, "bond_order": 0.45, "charge": -0.76, "hydrogen_bonds_accepted": 0, "angle_from_the_leaving_atom": 174}, {"atoms": "Si2–F3", "group": "F", "length_ang": 1.698, "bond_order": 0.5, "charge": -0.65, "hydrogen_bonds_accepted": 0, "angle_from_the_leaving_atom": 90}, {"atoms": "Si2–F4", "group": "F", "length_ang": 1.686, "bond_order": 0.51, "charge": -0.64, "hydrogen_bonds_accepted": 0, "angle_from_the_leaving_atom": 92}, {"atoms": "Si2–F7", "group": "F", "length_ang": 1.718, "bond_order": 0.49, "charge": -0.62, "hydrogen_bonds_accepted": 1, "angle_from_the_leaving_atom": 88}, {"atoms": "Si2–O11", "group": "OH", "length_ang": 1.738, "bond_order": 0.57, "charge": -0.89, "hydrogen_bonds_accepted": 1, "angle_from_the_leaving_atom": 93}], "imaginary_modes_counted_as_real_per_cm": ["40i"]}, {"point": "saddle 5", "what": "Between the two ends of its descents, Si2–N5 breaks.", "unstable_mode_per_cm": "62i", "that_mode_mostly_changes": ["Si2–N5"], "free_energy_at_25_C_kJ_per_mol": {"ωB97M-V": -37.9, "PBE0-D3(BJ)": -31.0, "r²SCAN-D4": -44.5, "LC-ωPBE-D3(BJ)": -34.4, "ωB97M-V in C-PCM": -29.8}, "energy_without_thermal_terms_by_ωB97M-V_kJ_per_mol": -113.5, "centre": "Si2", "centre's_charge": 2.0, "centre's_neighbours": [{"atoms": "Si2–N5", "group": "NH₂(Si), which leaves", "length_ang": 3.168, "bond_order": 0.04, "charge": -1.03, "hydrogen_bonds_accepted": 0}, {"atoms": "Si2–N1", "group": "NH₃", "length_ang": 1.912, "bond_order": 0.48, "charge": -0.79, "hydrogen_bonds_accepted": 0, "angle_from_the_leaving_atom": 86}, {"atoms": "Si2–F3", "group": "F", "length_ang": 1.65, "bond_order": 0.57, "charge": -0.59, "hydrogen_bonds_accepted": 1, "angle_from_the_leaving_atom": 71}, {"atoms": "Si2–F4", "group": "F", "length_ang": 1.672, "bond_order": 0.56, "charge": -0.62, "hydrogen_bonds_accepted": 0, "angle_from_the_leaving_atom": 87}, {"atoms": "Si2–F7", "group": "F", "length_ang": 1.632, "bond_order": 0.59, "charge": -0.61, "hydrogen_bonds_accepted": 0, "angle_from_the_leaving_atom": 176}, {"atoms": "Si2–O11", "group": "OH", "length_ang": 1.666, "bond_order": 0.7, "charge": -0.89, "hydrogen_bonds_accepted": 1, "angle_from_the_leaving_atom": 71}]}, {"point": "the products' complex", "molecules": "SiH₄NOF₄⁻ + SiH₅N + NH₄⁺ + 2 H₂O", "free_energy_at_25_C_kJ_per_mol": {"ωB97M-V": -95.2, "PBE0-D3(BJ)": -81.5, "r²SCAN-D4": -98.1, "LC-ωPBE-D3(BJ)": -86.8, "ωB97M-V in C-PCM": -88.8}, "energy_without_thermal_terms_by_ωB97M-V_kJ_per_mol": -175.0, "centre": "Si2", "centre's_charge": 1.96, "centre's_neighbours": [{"atoms": "Si2–N5", "group": "NH₂(Si), which leaves", "length_ang": 3.983, "bond_order": 0, "charge": -1.01, "hydrogen_bonds_accepted": 1}, {"atoms": "Si2–N1", "group": "NH₃", "length_ang": 1.959, "bond_order": 0.42, "charge": -0.76, "hydrogen_bonds_accepted": 0}, {"atoms": "Si2–F3", "group": "F", "length_ang": 1.7, "bond_order": 0.51, "charge": -0.65, "hydrogen_bonds_accepted": 0}, {"atoms": "Si2–F4", "group": "F", "length_ang": 1.705, "bond_order": 0.51, "charge": -0.65, "hydrogen_bonds_accepted": 0}, {"atoms": "Si2–F7", "group": "F", "length_ang": 1.718, "bond_order": 0.49, "charge": -0.62, "hydrogen_bonds_accepted": 1}, {"atoms": "Si2–F8", "group": "F", "length_ang": 1.721, "bond_order": 0.47, "charge": -0.61, "hydrogen_bonds_accepted": 1}, {"atoms": "Si2–O11", "group": "OH", "length_ang": 1.73, "bond_order": 0.59, "charge": -0.94, "hydrogen_bonds_accepted": 1}]}], "another_path": {"mechanism": "associative: the centre takes a new group, and the bond breaks afterwards", "points": ["the reactants' complex", "saddle 1", "intermediate 1", "saddle 2", "intermediate 2", {"point": "saddle 6", "what": "Between the two ends of its descents, Si2–F8 forms.", "unstable_mode_per_cm": "114i", "that_mode_mostly_changes": ["Si2–F8"], "free_energy_at_25_C_kJ_per_mol": {"ωB97M-V": -8.2, "PBE0-D3(BJ)": 1.7, "r²SCAN-D4": -11.7, "LC-ωPBE-D3(BJ)": -3.8, "ωB97M-V in C-PCM": 1.5}, "energy_without_thermal_terms_by_ωB97M-V_kJ_per_mol": -75.2, "centre": "Si2", "centre's_charge": 1.94, "centre's_neighbours": [{"atoms": "Si2–N5", "group": "NH(Si), which leaves", "length_ang": 1.717, "bond_order": 0.75, "charge": -1.21, "hydrogen_bonds_accepted": 0}, {"atoms": "Si2–N1", "group": "NH₃", "length_ang": 1.893, "bond_order": 0.49, "charge": -0.78, "hydrogen_bonds_accepted": 0, "angle_from_the_leaving_atom": 106}, {"atoms": "Si2–F3", "group": "F", "length_ang": 1.681, "bond_order": 0.52, "charge": -0.62, "hydrogen_bonds_accepted": 0, "angle_from_the_leaving_atom": 97}, {"atoms": "Si2–F4", "group": "F", "length_ang": 1.673, "bond_order": 0.56, "charge": -0.58, "hydrogen_bonds_accepted": 1, "angle_from_the_leaving_atom": 109}, {"atoms": "Si2–F7", "group": "F", "length_ang": 1.673, "bond_order": 0.54, "charge": -0.62, "hydrogen_bonds_accepted": 0, "angle_from_the_leaving_atom": 100}, {"atoms": "Si2–F8", "group": "F", "length_ang": 2.664, "bond_order": 0.1, "charge": -0.7, "hydrogen_bonds_accepted": 2, "angle_from_the_leaving_atom": 174}]}, {"point": "intermediate 5", "what": "an adduct", "molecules": "Si₂H₇N₂F₄⁻ + NH₄⁺ + 3 H₂O", "free_energy_at_25_C_kJ_per_mol": {"ωB97M-V": -60.9, "PBE0-D3(BJ)": -47.1, "r²SCAN-D4": -63.8, "LC-ωPBE-D3(BJ)": -53.5, "ωB97M-V in C-PCM": -54.6}, "energy_without_thermal_terms_by_ωB97M-V_kJ_per_mol": -142.9, "centre": "Si2", "centre's_charge": 1.91, "centre's_neighbours": [{"atoms": "Si2–N5", "group": "NH(Si), which leaves", "length_ang": 1.811, "bond_order": 0.61, "charge": -1.17, "hydrogen_bonds_accepted": 1}, {"atoms": "Si2–N1", "group": "NH₃", "length_ang": 1.973, "bond_order": 0.42, "charge": -0.76, "hydrogen_bonds_accepted": 0, "angle_from_the_leaving_atom": 92}, {"atoms": "Si2–F3", "group": "F", "length_ang": 1.693, "bond_order": 0.52, "charge": -0.64, "hydrogen_bonds_accepted": 0, "angle_from_the_leaving_atom": 95}, {"atoms": "Si2–F4", "group": "F", "length_ang": 1.736, "bond_order": 0.45, "charge": -0.62, "hydrogen_bonds_accepted": 1, "angle_from_the_leaving_atom": 89}, {"atoms": "Si2–F7", "group": "F", "length_ang": 1.695, "bond_order": 0.51, "charge": -0.65, "hydrogen_bonds_accepted": 0, "angle_from_the_leaving_atom": 93}, {"atoms": "Si2–F8", "group": "F", "length_ang": 1.74, "bond_order": 0.48, "charge": -0.62, "hydrogen_bonds_accepted": 1, "angle_from_the_leaving_atom": 176}]}, {"point": "saddle 7", "what": "Between the two ends of its descents, H19 moves from O11 to N5 and H21 moves from N9 to O11.", "unstable_mode_per_cm": "1020i", "that_mode_mostly_changes": ["O11–H19", "N5–H19"], "free_energy_at_25_C_kJ_per_mol": {"ωB97M-V": -37.4, "PBE0-D3(BJ)": -34.9, "r²SCAN-D4": -53.1, "LC-ωPBE-D3(BJ)": -37.1, "ωB97M-V in C-PCM": -27.0}, "energy_without_thermal_terms_by_ωB97M-V_kJ_per_mol": -112.4, "centre": "Si2", "centre's_charge": 1.93, "centre's_neighbours": [{"atoms": "Si2–N5", "group": "NH₂(Si), which leaves", "length_ang": 1.885, "bond_order": 0.53, "charge": -1.05, "hydrogen_bonds_accepted": 0}, {"atoms": "Si2–N1", "group": "NH₃", "length_ang": 1.949, "bond_order": 0.45, "charge": -0.76, "hydrogen_bonds_accepted": 0, "angle_from_the_leaving_atom": 91}, {"atoms": "Si2–F3", "group": "F", "length_ang": 1.692, "bond_order": 0.52, "charge": -0.62, "hydrogen_bonds_accepted": 0, "angle_from_the_leaving_atom": 92}, {"atoms": "Si2–F4", "group": "F", "length_ang": 1.712, "bond_order": 0.48, "charge": -0.63, "hydrogen_bonds_accepted": 1, "angle_from_the_leaving_atom": 90}, {"atoms": "Si2–F7", "group": "F", "length_ang": 1.719, "bond_order": 0.48, "charge": -0.62, "hydrogen_bonds_accepted": 1, "angle_from_the_leaving_atom": 90}, {"atoms": "Si2–F8", "group": "F", "length_ang": 1.696, "bond_order": 0.52, "charge": -0.64, "hydrogen_bonds_accepted": 0, "angle_from_the_leaving_atom": 178}], "other_changing_bonds": [{"atoms": "N5–H19", "length_ang": 1.267, "bond_order": 0.46}, {"atoms": "N9–H21", "length_ang": 1.082, "bond_order": 0.69}, {"atoms": "O11–H19", "length_ang": 1.258, "bond_order": 0.4}]}, {"point": "intermediate 6", "what": "an adduct", "molecules": "Si₂H₈N₂F₄ + NH₃ + 3 H₂O", "free_energy_at_25_C_kJ_per_mol": {"ωB97M-V": -73.1, "PBE0-D3(BJ)": -61.3, "r²SCAN-D4": -73.2, "LC-ωPBE-D3(BJ)": -68.0, "ωB97M-V in C-PCM": -62.1}, "energy_without_thermal_terms_by_ωB97M-V_kJ_per_mol": -151.3, "centre": "Si2", "centre's_charge": 1.96, "centre's_neighbours": [{"atoms": "Si2–N5", "group": "NH₂(Si), which leaves", "length_ang": 1.957, "bond_order": 0.44, "charge": -0.93, "hydrogen_bonds_accepted": 0}, {"atoms": "Si2–N1", "group": "NH₃", "length_ang": 1.933, "bond_order": 0.46, "charge": -0.77, "hydrogen_bonds_accepted": 0, "angle_from_the_leaving_atom": 89}, {"atoms": "Si2–F3", "group": "F", "length_ang": 1.704, "bond_order": 0.49, "charge": -0.62, "hydrogen_bonds_accepted": 1, "angle_from_the_leaving_atom": 87}, {"atoms": "Si2–F4", "group": "F", "length_ang": 1.686, "bond_order": 0.52, "charge": -0.62, "hydrogen_bonds_accepted": 0, "angle_from_the_leaving_atom": 89}, {"atoms": "Si2–F7", "group": "F", "length_ang": 1.688, "bond_order": 0.51, "charge": -0.65, "hydrogen_bonds_accepted": 0, "angle_from_the_leaving_atom": 88}, {"atoms": "Si2–F8", "group": "F", "length_ang": 1.678, "bond_order": 0.54, "charge": -0.64, "hydrogen_bonds_accepted": 0, "angle_from_the_leaving_atom": 178}]}, {"point": "held point 1", "what": "No clearly lower saddle was found for this part, in which Si2–N5 breaks. So B3LYP-D4 held that bond at a series of lengths, and relaxed each structure from its neighbour, starting from an arrangement that the learned potential had searched for. This is that scan's highest point.", "scan's_lengths_ang": [1.96, 1.98, 2.12, 2.27, 2.44, 2.6, 2.77, 2.93, 3.09, 3.26, 3.42], "scan's_B3LYP-D4_energies_above_a_minimum_with_the_bond_whole_kJ_per_mol": [4.8, 4.7, 10.1, 21.1, 32.8, 42.6, 50.1, 55.8, 60.1, 62.8, 63.9], "free_energy_at_25_C_kJ_per_mol": {"ωB97M-V": -31.1, "PBE0-D3(BJ)": -21.9, "r²SCAN-D4": -33.7, "LC-ωPBE-D3(BJ)": -20.6, "ωB97M-V in C-PCM": -31.8}, "energy_without_thermal_terms_by_ωB97M-V_kJ_per_mol": -89.8, "centre": "Si2", "centre's_charge": 2.06, "centre's_neighbours": [{"atoms": "Si2–N5", "group": "NH₂(Si), which leaves", "length_ang": 3.418, "bond_order": 0.03, "charge": -1.04, "hydrogen_bonds_accepted": 0}, {"atoms": "Si2–N1", "group": "NH₃", "length_ang": 1.895, "bond_order": 0.49, "charge": -0.79, "hydrogen_bonds_accepted": 0, "angle_from_the_leaving_atom": 86}, {"atoms": "Si2–F3", "group": "F", "length_ang": 1.629, "bond_order": 0.59, "charge": -0.59, "hydrogen_bonds_accepted": 0, "angle_from_the_leaving_atom": 66}, {"atoms": "Si2–F4", "group": "F", "length_ang": 1.661, "bond_order": 0.57, "charge": -0.62, "hydrogen_bonds_accepted": 0, "angle_from_the_leaving_atom": 89}, {"atoms": "Si2–F7", "group": "F", "length_ang": 1.632, "bond_order": 0.6, "charge": -0.6, "hydrogen_bonds_accepted": 0, "angle_from_the_leaving_atom": 69}, {"atoms": "Si2–F8", "group": "F", "length_ang": 1.624, "bond_order": 0.6, "charge": -0.6, "hydrogen_bonds_accepted": 0, "angle_from_the_leaving_atom": 177}]}, "the products' complex"], "barrier_at_25_C_kJ_per_mol": {"ωB97M-V": 42.0, "PBE0-D3(BJ)": 39.4, "r²SCAN-D4": 39.5, "LC-ωPBE-D3(BJ)": 47.5, "ωB97M-V in C-PCM": 37.8}}, "ways_into_side_wells": [{"from": "intermediate 3", "to": "an adduct", "point": "saddle 8", "what": "Between the two ends of its descents, H27 moves from N9 to N5.", "unstable_mode_per_cm": "1091i", "that_mode_mostly_changes": ["N5–H27", "N9–H27"], "free_energy_at_25_C_kJ_per_mol": {"ωB97M-V": -9.3, "PBE0-D3(BJ)": -7.9, "r²SCAN-D4": -26.2, "LC-ωPBE-D3(BJ)": -13.9, "ωB97M-V in C-PCM": 2.4}, "energy_without_thermal_terms_by_ωB97M-V_kJ_per_mol": -76.9, "centre": "Si2", "centre's_charge": 1.89, "centre's_neighbours": [{"atoms": "Si2–N5", "group": "NH(Si), which leaves", "length_ang": 1.862, "bond_order": 0.56, "charge": -1.06, "hydrogen_bonds_accepted": 1}, {"atoms": "Si2–N1", "group": "NH₃", "length_ang": 1.944, "bond_order": 0.47, "charge": -0.77, "hydrogen_bonds_accepted": 0, "angle_from_the_leaving_atom": 90}, {"atoms": "Si2–F3", "group": "F", "length_ang": 1.712, "bond_order": 0.49, "charge": -0.63, "hydrogen_bonds_accepted": 1, "angle_from_the_leaving_atom": 91}, {"atoms": "Si2–F4", "group": "F", "length_ang": 1.689, "bond_order": 0.51, "charge": -0.65, "hydrogen_bonds_accepted": 0, "angle_from_the_leaving_atom": 92}, {"atoms": "Si2–F7", "group": "F", "length_ang": 1.685, "bond_order": 0.52, "charge": -0.62, "hydrogen_bonds_accepted": 0, "angle_from_the_leaving_atom": 93}, {"atoms": "Si2–O11", "group": "OH₂", "length_ang": 1.845, "bond_order": 0.47, "charge": -0.73, "hydrogen_bonds_accepted": 0, "angle_from_the_leaving_atom": 179}], "other_changing_bonds": [{"atoms": "N5–H27", "length_ang": 1.329, "bond_order": 0.4}, {"atoms": "N9–H27", "length_ang": 1.283, "bond_order": 0.45}]}, {"from": "intermediate 3", "to": "an adduct", "point": "saddle 9", "what": "Between the two ends of its descents, Si2–F7 breaks and H27 moves from O11 to F8.", "unstable_mode_per_cm": "115i", "that_mode_mostly_changes": ["Si2–F7"], "free_energy_at_25_C_kJ_per_mol": {"ωB97M-V": 10.3, "PBE0-D3(BJ)": 19.1, "r²SCAN-D4": 1.4, "LC-ωPBE-D3(BJ)": 11.6, "ωB97M-V in C-PCM": 18.4}, "energy_without_thermal_terms_by_ωB97M-V_kJ_per_mol": -59.2, "centre": "Si2", "centre's_charge": 1.9, "centre's_neighbours": [{"atoms": "Si2–N5", "group": "NH(Si), which leaves", "length_ang": 1.731, "bond_order": 0.72, "charge": -1.21, "hydrogen_bonds_accepted": 0}, {"atoms": "Si2–N1", "group": "NH₃", "length_ang": 1.918, "bond_order": 0.48, "charge": -0.76, "hydrogen_bonds_accepted": 0, "angle_from_the_leaving_atom": 100}, {"atoms": "Si2–F3", "group": "F", "length_ang": 1.676, "bond_order": 0.53, "charge": -0.63, "hydrogen_bonds_accepted": 0, "angle_from_the_leaving_atom": 99}, {"atoms": "Si2–F4", "group": "F", "length_ang": 1.68, "bond_order": 0.52, "charge": -0.62, "hydrogen_bonds_accepted": 0, "angle_from_the_leaving_atom": 97}, {"atoms": "Si2–F7", "group": "F", "length_ang": 2.465, "bond_order": 0.14, "charge": -0.65, "hydrogen_bonds_accepted": 3, "angle_from_the_leaving_atom": 174}, {"atoms": "Si2–O11", "group": "OH", "length_ang": 1.731, "bond_order": 0.6, "charge": -0.81, "hydrogen_bonds_accepted": 1, "angle_from_the_leaving_atom": 107}], "other_changing_bonds": [{"atoms": "F8–H27", "length_ang": 1.056, "bond_order": 0.5}, {"atoms": "O11–H27", "length_ang": 1.321, "bond_order": 0.32}]}], "net_reaction": {"about": "That bond's reaction with the neutral reagent, between separate molecules in the continuum with no explicit water, each at 1 mol/L but for water, which is pure. Against eight measured equilibria, ωB97M-V's net reactions are 28 kJ/mol (109%) too favourable for the four in which HF replaces a borate's OH, and 6 (47%) off on average for the rest. Against the NBS tables (Wagman et al., J. Phys. Chem. Ref. Data 11, Suppl. 2, 1982), ωB97M-V in SMD hydrates a lone HF 14 kJ/mol (43%) too weakly, and a water 4 kJ/mol (16%) too strongly, which by itself makes the side with HF too high.", "smiles": "F + N[Si](F)(F)N[SiH3] >> N[SiH3] + N[Si](F)(F)F", "free_energy_at_25_C_kJ_per_mol": {"ωB97M-V": -58.0, "PBE0-D3(BJ)": -54.3, "r²SCAN-D4": -63.6, "LC-ωPBE-D3(BJ)": -52.3, "CCSD(T)": -59.2, "ωB97M-V in C-PCM": -59.7}, "energy_without_thermal_terms_by_ωB97M-V_kJ_per_mol": -50.5}, "other_saddles_or_held_points": {"about": "These are the structures' own B3LYP-D4 energies, with no thermal terms, above the reactants' complex. None is on the paths above.", "list": [{"between": ["intermediate 6", "an adduct"], "is_a_saddle": true, "energy_kJ_per_mol": -43.9, "changing_bonds_ang": ["N–H 1.37", "O–H 1.16"]}, {"between": ["intermediate 4", "an adduct"], "is_a_saddle": true, "energy_kJ_per_mol": -36.7, "changing_bonds_ang": ["N–H 1.47", "F–H 1.14", "O–H 1.11", "O–H 1.21"]}, {"between": ["the products' complex", "an adduct"], "is_a_saddle": true, "energy_kJ_per_mol": -19.9, "changing_bonds_ang": ["Si–N 2.99"]}, {"between": ["an adduct", "an adduct"], "is_a_saddle": true, "energy_kJ_per_mol": -16.6, "changing_bonds_ang": ["N–H 1.38", "F–H 1.32", "O–H 1.16", "O–H 1.08"]}, {"between": ["intermediate 4", "an adduct"], "is_a_saddle": true, "energy_kJ_per_mol": -16.2, "changing_bonds_ang": ["Si–F 2.74"]}, {"between": ["the reactants' complex", "intermediate 2"], "is_a_saddle": true, "energy_kJ_per_mol": 11.0, "changing_bonds_ang": ["Si–F 3.07"]}]}, "starts_in_the_search": 9458, "series": ["Si–NHSiH₃, with NH₂ or F on the centre, in which what changes is the number of F groups on the centre", "Si(NH₂)F₂–NHSiH₃ with each etchant"], "structures_ang": {"the separate cluster": ["N 0.248 1.161 1.427", "Si 1.192 0.328 0.321", "F 2.471 -0.463 0.915", "F 1.914 1.456 -0.581", "N 0.290 -0.795 -0.556", "Si -1.391 -0.720 -1.014", "H 0.493 2.091 1.761", "H -0.384 0.680 2.063", "H 0.787 -1.632 -0.867", "H -2.291 -1.127 0.095", "H -1.588 -1.644 -2.155", "H -1.741 0.665 -1.408"], "the reactants' complex": ["N -2.419 -0.264 0.658", "Si -1.658 -1.763 0.451", "F -2.366 -2.856 1.409", "F -1.988 -2.389 -1.000", "N 0.015 -1.699 0.607", "Si 1.249 -2.606 -0.221", "F -0.626 1.847 1.783", "F 0.958 0.349 2.465", "N -0.190 2.371 -0.912", "O 2.227 1.063 -1.571", "O -2.492 1.007 -1.929", "O 3.155 0.516 0.939", "H -1.868 0.500 1.068", "H -3.371 -0.248 1.027", "H 0.368 -1.022 1.299", "H 0.700 -3.932 -0.595", "H 1.714 -1.933 -1.460", "H 2.406 -2.769 0.689", "H 0.164 1.121 2.139", "H -0.125 3.365 -1.152", "H -0.318 2.265 0.115", "H 0.690 1.882 -1.202", "H -1.013 1.947 -1.391", "H 2.590 0.810 -0.684", "H 2.069 0.220 -2.024", "H -2.597 0.541 -1.064", "H -3.281 1.562 -2.015", "H 3.635 -0.320 1.037", "H 2.372 0.434 1.534"], "saddle 1": ["N -2.687 -0.163 0.871", "Si -1.428 -1.300 1.086", "F -1.089 -1.659 2.624", "F -2.187 -2.675 0.629", "N -0.072 -1.333 0.069", "Si 0.264 -2.413 -1.251", "F -0.357 0.764 1.810", "F 1.732 0.480 2.759", "N -0.115 2.149 -0.555", "O 2.333 1.125 -1.526", "O -2.351 0.849 -1.773", "O 3.208 -0.350 0.616", "H -2.606 0.722 1.368", "H -3.636 -0.529 0.954", "H 0.657 -0.646 0.252", "H -0.868 -2.452 -2.211", "H 1.476 -1.906 -1.935", "H 0.514 -3.806 -0.799", "H 0.775 0.610 2.348", "H 0.794 1.832 -0.965", "H -0.911 1.791 -1.123", "H -0.144 3.172 -0.519", "H -0.201 1.753 0.406", "H 2.999 1.802 -1.719", "H 2.698 0.614 -0.760", "H -2.572 0.467 -0.884", "H -3.117 1.393 -2.012", "H 2.740 -0.056 1.428", "H 4.151 -0.237 0.813"], "intermediate 1": ["N 0.097 1.792 -0.064", "Si -0.789 0.453 -0.765", "F -1.711 0.292 0.709", "F -0.103 -1.016 -0.452", "N -2.254 0.512 -1.667", "Si -3.874 0.464 -1.069", "F 0.172 0.555 -2.207", "F 3.635 -0.360 -0.161", "N 2.323 -1.217 -2.282", "O -1.051 -1.404 2.711", "O 2.251 0.935 1.263", "O 1.457 -0.538 3.287", "H 0.505 2.447 -0.732", "H -0.399 2.319 0.655", "H -2.154 0.607 -2.676", "H -4.192 1.584 -0.144", "H -4.774 0.578 -2.247", "H -4.206 -0.802 -0.365", "H 2.891 0.325 0.596", "H 2.885 -0.908 -1.436", "H 1.993 -2.179 -2.151", "H 2.904 -1.177 -3.126", "H 1.505 -0.588 -2.384", "H 0.545 -0.888 3.111", "H -1.680 -1.259 3.434", "H -1.345 -0.805 1.990", "H 1.410 1.244 0.745", "H 1.942 0.356 2.031", "H 2.016 -1.323 3.397"], "saddle 2": ["N -0.045 1.685 0.453", "Si -1.048 0.423 -0.309", "F -1.935 0.247 1.159", "F -0.091 0.573 -1.753", "N -2.477 0.669 -1.225", "Si -2.618 0.950 -2.927", "F -0.421 -1.083 -0.094", "F 3.520 -0.249 -0.059", "N 2.104 -1.150 -2.022", "O -1.335 -1.552 3.107", "O 2.021 0.773 1.580", "O 1.350 -1.127 3.332", "H 0.325 2.368 -0.211", "H -0.525 2.199 1.195", "H -3.351 0.653 -0.702", "H -2.108 -0.177 -3.750", "H -4.067 1.110 -3.217", "H -1.921 2.184 -3.374", "H 2.661 0.337 0.880", "H 2.726 -0.807 -1.213", "H 1.831 -2.125 -1.869", "H 2.608 -1.083 -2.912", "H 1.254 -0.561 -2.056", "H 0.378 -1.313 3.274", "H -1.823 -1.300 3.906", "H -1.613 -0.905 2.423", "H 1.057 1.170 1.050", "H 1.761 0.056 2.229", "H 1.782 -1.965 3.106"], "intermediate 2": ["N 2.507 0.694 0.561", "Si 1.588 -0.982 0.385", "F 0.820 -2.488 0.119", "F 2.986 -1.746 0.754", "N 0.433 -0.552 1.566", "Si -0.876 -1.503 2.199", "F 1.462 -0.656 -1.219", "F 0.796 2.702 -0.011", "N -1.813 0.484 -1.548", "O -1.603 2.135 0.751", "O 0.522 1.863 -2.446", "O -1.290 -2.332 -1.694", "H 3.298 0.762 -0.087", "H 1.874 1.512 0.361", "H 0.505 0.377 1.979", "H -0.412 -2.781 2.794", "H -1.509 -0.686 3.266", "H -1.908 -1.820 1.182", "H 2.895 0.831 1.500", "H 0.652 2.239 -1.527", "H -2.681 0.685 -2.054", "H -1.867 0.892 -0.590", "H -1.010 0.952 -2.026", "H -0.656 2.369 0.522", "H -1.587 1.870 1.681", "H 1.112 1.094 -2.466", "H -1.657 -0.546 -1.524", "H -0.557 -2.500 -1.070", "H -2.025 -2.869 -1.360"], "saddle 3": ["N 0.858 2.477 0.444", "Si 0.458 1.336 -1.026", "F 0.040 2.735 -1.837", "F 0.462 0.097 0.104", "N 1.970 0.986 -1.757", "Si 3.057 -0.294 -1.357", "F -0.748 0.535 -1.857", "F -2.853 -0.220 1.375", "N -0.189 -2.720 0.513", "O -2.352 -1.528 -0.821", "O -1.876 1.971 0.400", "O -0.934 -1.225 2.769", "H -0.021 2.705 0.925", "H 1.480 2.034 1.128", "H -1.850 -0.855 -1.316", "H 2.417 -1.634 -1.450", "H 3.597 -0.173 0.024", "H 4.192 -0.241 -2.313", "H -0.978 -2.398 -0.101", "H -0.334 -2.266 1.447", "H -0.192 -3.740 0.603", "H 0.702 -2.411 0.111", "H 1.290 3.358 0.150", "H 2.259 1.596 -2.520", "H -2.618 -1.049 0.014", "H -2.525 2.307 -0.235", "H -2.281 1.137 0.774", "H -1.715 -0.822 2.283", "H -1.315 -1.696 3.525"], "intermediate 3": ["N 0.329 -1.950 2.507", "Si -0.259 -1.303 0.759", "F -1.626 -0.657 1.549", "F -1.082 -2.766 0.532", "N 1.195 -1.891 -0.074", "Si 2.733 -1.153 -0.185", "F 0.556 0.193 1.093", "F -2.477 1.411 -0.762", "N -1.200 2.346 1.337", "O -1.087 2.487 -2.697", "O -0.993 -0.605 -0.792", "O 0.478 0.256 -2.822", "H 1.122 -1.410 2.867", "H 0.639 -2.925 2.454", "H 1.122 -2.822 -0.479", "H 2.749 0.119 -0.967", "H 3.342 -0.821 1.134", "H 3.655 -2.096 -0.877", "H -0.440 1.647 1.419", "H -1.792 2.064 0.503", "H -0.805 3.282 1.202", "H -1.765 2.340 2.192", "H -0.407 -1.905 3.217", "H -1.685 2.124 -1.988", "H -1.658 2.633 -3.467", "H -0.354 -0.383 -1.531", "H -1.644 0.180 -0.733", "H -0.015 1.115 -2.872", "H 1.369 0.490 -2.518"], "saddle 4": ["N -1.498 -0.070 0.894", "Si -0.081 -1.077 -0.007", "F 1.094 -2.009 -0.781", "F 0.254 -1.792 1.510", "N 1.106 0.322 0.339", "Si 2.752 0.205 -0.291", "F -1.263 -2.286 -0.289", "F -2.465 0.996 -1.794", "N 0.137 2.595 -0.516", "O -3.775 -1.498 -1.307", "O -0.514 -0.299 -1.566", "O 2.136 -1.155 3.433", "H -2.156 -0.720 1.335", "H -1.153 0.539 1.642", "H 1.487 -1.401 2.745", "H 3.508 -0.938 0.268", "H 2.706 0.133 -1.767", "H 3.452 1.456 0.101", "H -2.058 0.521 0.269", "H 1.166 0.490 1.350", "H -0.802 2.476 -0.909", "H 0.733 2.995 -1.248", "H 0.081 3.274 0.249", "H -3.510 -0.586 -1.530", "H -2.949 -1.890 -0.966", "H -0.435 -0.903 -2.319", "H 0.608 1.477 -0.108", "H 2.996 -1.252 2.996", "H -1.558 0.397 -1.735"], "intermediate 4": ["N 2.263 -2.093 0.012", "Si 0.893 -0.917 -0.703", "F 0.882 -1.841 -2.127", "F 0.941 -0.019 0.723", "N -0.332 0.336 -1.510", "Si -2.067 -0.112 -1.642", "F 2.181 0.031 -1.333", "F -0.475 2.704 -0.189", "N -0.867 1.712 2.186", "O 2.123 2.799 -0.675", "O -0.392 -1.864 -0.017", "O -1.713 -1.027 2.169", "H 2.885 -1.601 0.660", "H 1.862 -2.881 0.529", "H 0.033 0.558 -2.443", "H -2.680 -0.025 -0.306", "H -2.688 0.892 -2.540", "H -2.200 -1.452 -2.243", "H 2.855 -2.488 -0.724", "H -0.305 1.252 -0.991", "H 0.020 1.749 2.698", "H -0.718 2.110 1.203", "H -1.186 0.718 2.149", "H 1.154 2.832 -0.468", "H 2.268 1.863 -0.908", "H -0.636 -2.654 -0.516", "H -1.559 2.274 2.692", "H -1.228 -1.392 1.382", "H -1.314 -1.465 2.935"], "saddle 5": ["N 0.137 1.742 1.055", "Si 1.532 0.519 1.517", "F 0.333 -0.461 2.087", "F 2.650 -0.688 1.819", "N 0.444 -1.296 -0.841", "Si 0.331 -2.953 -0.412", "F 1.993 1.454 2.773", "F -1.788 0.608 -0.575", "N -2.534 -0.800 1.465", "O 1.496 2.433 -2.179", "O 2.286 0.977 0.104", "O -1.036 1.491 -2.896", "H 0.502 2.614 0.660", "H -0.417 1.999 1.877", "H 1.117 -0.997 -1.544", "H -0.113 -3.878 -1.499", "H -0.651 -3.078 0.693", "H 1.661 -3.440 0.039", "H -0.541 1.349 0.364", "H -0.394 -0.709 -0.869", "H -2.303 -0.224 0.592", "H -1.688 -0.843 2.048", "H -3.296 -0.367 1.996", "H 0.615 2.079 -2.441", "H 1.750 1.916 -1.388", "H 3.069 0.455 -0.126", "H -2.807 -1.753 1.203", "H -1.366 1.123 -2.031", "H -0.980 0.728 -3.490"], "the products' complex": ["N 0.710 2.656 -1.421", "Si -0.910 1.713 -0.851", "F -1.730 3.201 -0.889", "F -1.239 1.478 -2.508", "N 1.438 -0.135 1.783", "Si 2.529 -0.689 0.545", "F -2.352 0.865 -0.457", "F -0.002 0.251 -0.865", "N -2.099 -1.847 0.146", "O -0.370 -2.094 -2.174", "O -0.449 1.917 0.804", "O -0.408 -2.122 2.370", "H 0.644 2.994 -2.385", "H 0.903 3.467 -0.827", "H 1.894 0.178 2.641", "H 3.731 -1.221 1.238", "H 2.967 0.375 -0.399", "H 1.923 -1.788 -0.243", "H 1.536 2.052 -1.372", "H 0.765 0.588 1.486", "H -1.565 -2.181 -0.679", "H -1.513 -1.962 1.009", "H -2.304 -0.841 -0.003", "H 0.414 -2.641 -2.013", "H -0.123 -1.207 -1.836", "H -0.876 2.674 1.225", "H -2.972 -2.376 0.239", "H 0.283 -1.411 2.219", "H -0.825 -1.895 3.215"], "saddle 6": ["N 0.863 2.053 -1.350", "Si -0.538 0.961 -0.696", "F 0.357 0.857 0.723", "F -1.045 -0.613 -0.443", "N -1.744 2.035 -0.111", "Si -1.889 2.708 1.472", "F -1.032 0.824 -2.288", "F 1.520 -0.481 -1.579", "N 2.363 -1.315 0.730", "O 0.260 -1.610 -3.549", "O 0.743 -3.434 1.734", "O -1.413 -1.769 2.036", "H 1.595 1.402 -1.671", "H 0.580 2.637 -2.142", "H -2.296 -2.167 2.067", "H -3.078 3.597 1.475", "H -0.698 3.512 1.856", "H -2.073 1.676 2.527", "H -0.094 -2.923 1.865", "H -2.475 2.295 -0.771", "H 2.233 -0.531 1.376", "H 1.798 -2.127 1.069", "H 3.353 -1.574 0.711", "H 0.772 -1.212 -2.793", "H -0.525 -1.045 -3.600", "H 0.531 -4.092 1.055", "H 1.265 2.663 -0.632", "H -1.368 -1.316 1.170", "H 2.035 -1.010 -0.241"], "intermediate 5": ["N -2.182 0.155 -2.227", "Si -0.932 -0.586 -0.892", "F 0.248 -1.307 0.084", "F 0.063 0.814 -1.138", "N -1.764 0.274 0.468", "Si -1.637 1.967 0.776", "F -1.965 -1.926 -0.780", "F -0.147 -1.301 -2.270", "N 2.573 0.396 -0.003", "O 2.538 -1.761 -1.908", "O -0.574 -0.738 2.849", "O 2.123 -0.311 2.703", "H -3.135 0.226 -1.862", "H -1.909 1.095 -2.528", "H 2.535 -1.152 2.952", "H -2.619 2.319 1.839", "H -1.933 2.845 -0.392", "H -0.286 2.337 1.271", "H -0.972 -0.415 1.992", "H -2.687 -0.107 0.681", "H 1.681 0.800 -0.336", "H 2.457 0.097 0.993", "H 3.329 1.082 -0.083", "H 2.973 -1.598 -2.758", "H 1.580 -1.632 -2.083", "H -1.043 -0.255 3.545", "H -2.225 -0.424 -3.070", "H 1.148 -0.470 2.790", "H 2.764 -0.424 -0.614"], "saddle 7": ["N -0.687 1.474 1.017", "Si 0.282 1.645 -0.665", "F 1.107 1.879 -2.124", "F 1.745 1.387 0.185", "N 0.154 -0.210 -0.975", "Si 1.316 -0.956 -2.082", "F -1.245 1.877 -1.420", "F 0.372 3.304 -0.323", "N 2.299 -0.594 2.111", "O -2.558 -1.024 1.276", "O 0.090 -1.659 1.090", "O -3.373 0.122 -1.183", "H -1.344 0.685 1.079", "H -0.051 1.384 1.814", "H -2.680 0.795 -1.341", "H 1.059 -0.598 -3.496", "H 1.165 -2.429 -1.949", "H 2.693 -0.588 -1.692", "H 0.151 -0.932 0.066", "H -0.785 -0.407 -1.338", "H 1.415 -1.124 1.783", "H 2.218 -0.318 3.095", "H 2.369 0.247 1.517", "H -2.822 -0.751 0.371", "H -1.630 -1.364 1.199", "H 0.223 -2.573 0.798", "H -1.236 2.321 1.183", "H -3.383 -0.419 -1.988", "H 3.136 -1.173 1.993"], "intermediate 6": ["N 0.369 0.219 -2.056", "Si -1.133 1.172 -1.299", "F -2.139 -0.140 -1.712", "F -2.423 1.983 -0.579", "N -0.805 0.268 0.405", "Si -2.131 0.286 1.630", "F -0.041 2.368 -0.822", "F -1.398 1.898 -2.789", "N 2.158 1.349 2.033", "O 0.632 -2.406 0.264", "O 2.418 -0.394 -0.054", "O -1.416 -2.846 -1.581", "H 0.103 -0.691 -2.444", "H 0.763 0.761 -2.830", "H -1.778 -1.946 -1.668", "H -1.713 -0.656 2.694", "H -3.376 -0.187 1.000", "H -2.239 1.648 2.182", "H 0.025 0.707 0.823", "H -0.512 -0.714 0.259", "H 2.352 0.252 0.721", "H 1.804 2.269 1.756", "H 3.076 1.508 2.455", "H 1.380 -1.760 0.195", "H 0.647 -2.736 1.175", "H 3.363 -0.535 -0.213", "H 1.147 0.045 -1.394", "H -0.685 -2.738 -0.936", "H 1.550 1.016 2.785"], "held point 1": ["N 1.086 1.207 -0.805", "Si -0.414 1.995 0.043", "F -0.704 0.541 0.719", "F -1.814 2.601 0.701", "N -2.303 -0.082 -1.906", "Si -3.061 -1.158 -0.802", "F -0.772 2.686 -1.392", "F 0.557 2.928 0.952", "N 1.253 0.511 3.381", "O 0.527 -1.086 -2.556", "O 2.391 -0.487 1.141", "O 1.039 -2.439 -0.227", "H 1.675 1.906 -1.268", "H 1.683 0.691 -0.130", "H 0.173 -2.541 0.195", "H -2.005 -1.981 -0.165", "H -4.049 -2.096 -1.416", "H -3.803 -0.398 0.237", "H -1.437 -0.374 -2.362", "H -2.859 0.516 -2.514", "H 3.338 -0.616 1.294", "H 1.225 1.532 3.327", "H 1.694 0.275 4.273", "H 0.733 -1.645 -1.765", "H 1.220 -1.290 -3.202", "H 2.005 -0.136 2.014", "H 0.824 0.513 -1.530", "H 1.517 -1.768 0.323", "H 0.282 0.194 3.439"], "saddle 8": ["N -1.278 1.095 0.005", "Si 0.318 0.013 -0.246", "F -0.693 -1.364 -0.139", "F 1.198 1.444 -0.422", "N 0.615 -0.004 1.592", "Si 1.915 -1.014 2.232", "F 1.672 -0.939 -0.561", "F -2.174 0.916 -2.647", "N 1.064 2.430 2.427", "O -3.034 -1.479 -1.762", "O 0.001 0.050 -2.063", "O 0.155 -2.296 -3.320", "H -1.915 0.684 0.694", "H -1.059 2.041 0.328", "H 0.837 -2.885 -2.960", "H 1.787 -2.440 1.857", "H 3.215 -0.471 1.782", "H 1.848 -0.916 3.714", "H -1.822 1.197 -0.871", "H -0.252 -0.251 2.083", "H 0.388 3.081 2.019", "H 2.000 2.738 2.148", "H 0.997 2.500 3.446", "H -2.831 -0.599 -2.159", "H -2.285 -1.613 -1.153", "H 0.099 -0.840 -2.509", "H 0.845 1.235 2.015", "H -0.683 -2.752 -3.139", "H -0.925 0.441 -2.390"], "saddle 9": ["N 2.005 -0.462 -0.098", "Si 0.426 0.292 0.686", "F 0.210 -1.212 1.394", "F 0.587 1.534 -0.434", "N 1.115 1.126 2.038", "Si 1.629 2.766 2.117", "F -0.309 -0.911 -1.336", "F -2.838 -1.001 1.640", "N -1.707 -2.832 -0.195", "O 1.046 -0.261 -3.530", "O -1.283 0.562 0.750", "O -2.264 0.788 -1.823", "H 2.628 0.255 -0.480", "H 2.541 -1.002 0.588", "H 1.193 0.593 2.903", "H 2.748 3.065 1.182", "H 2.102 3.031 3.501", "H 0.543 3.734 1.803", "H -2.346 -3.312 -0.836", "H -2.248 -2.341 0.540", "H -1.090 -3.523 0.244", "H -1.128 -2.111 -0.712", "H 1.758 -1.093 -0.866", "H 0.535 -0.496 -2.718", "H 1.454 0.592 -3.321", "H -1.683 0.901 -0.083", "H -2.135 -0.304 1.269", "H -1.535 0.119 -1.823", "H -1.953 1.503 -2.398"]}, "run_times": ["search by a learned potential (OrbMol-v2) plus a model of solvation (29 atoms): 937 s on 32 vCPUs (Intel Xeon).", "convergence of saddles, with the descents to their ends, by B3LYP-D4 in C-PCM water, in PySCF, 18 runs (29 atoms): 253 to 1,280 s each on 8 vCPUs (AMD EPYC, Intel Xeon).", "relaxation of the lowest candidates by B3LYP-D4 in C-PCM water, in PySCF, 9 runs (29 atoms): 279 to 986 s each on 8 vCPUs (AMD EPYC, Intel Xeon).", "vibrations by B3LYP-D4 in C-PCM water, in PySCF, 19 runs (29 atoms): 466 to 1,210 s each on 32 vCPUs (AMD EPYC, Intel Xeon).", "def2-TZVPD single points in PySCF, in four functionals in SMD water, and in ωB97M-V also in C-PCM and a vacuum, 31 runs (2 to 29 atoms): 11 to 1,510 s each on 4 vCPUs (AMD EPYC, Intel Xeon).", "search by a learned potential (OrbMol-v2) plus a model of solvation, 4 runs (12 to 29 atoms): 94 to 860 s each on 16 vCPUs (AMD EPYC).", "relaxed scan of a bond by B3LYP-D4 in C-PCM water, in PySCF (29 atoms): 561 s on 8 vCPUs (AMD EPYC).", "relaxation of the lowest candidates by B3LYP-D4 in C-PCM water, in PySCF, 7 runs (2 to 17 atoms): 12 to 290 s each on 4 vCPUs (AMD EPYC).", "vibrations by B3LYP-D4 in C-PCM water, in PySCF, 4 runs (2 to 12 atoms): 7 to 238 s each on 4 vCPUs (AMD EPYC).", "vibrations by B3LYP-D4 in C-PCM water, in PySCF, 2 runs (17 atoms): 160 to 161 s each on 16 vCPUs (AMD EPYC).", "search by a learned potential (OrbMol-v2) plus a model of solvation, 3 runs (2 to 7 atoms): 11 to 131 s each on 4 vCPUs (AMD EPYC)."]}